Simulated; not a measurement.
{"formula": "KZn4(BO3)3", "space_group": "P2/c", "property": "relaxed structure and ground state", "method": {"name": "PBE", "program": "dft", "in_general": "The crystal is relaxed with density functional theory in a plane-wave PAW code, using PBE, a GGA functional, with spin. DFT starts from a learned potential's guess (PET-MAD or PET-OMat) where that lies near the starting structure, and from the starting structure too where the guess goes far. A few collinear magnetic orders are tried wherever a moment survives, and the relaxation keeps the starting symmetry unless such an order lowers it. All this is at 0 K, for perfectly ordered crystals, without zero-point energy, spin–orbit coupling, a Hubbard U or long-range dispersion forces."}, "structure": {"cell": {"a": 7.031, "b": 5.047, "c": 12.783, "beta": 94.11}, "sites": [["K", "2e", 0, 0.1863, 0.25], ["Zn", "4g", 0.2093, 0.3395, 0.5583], ["Zn", "4g", 0.4888, 0.1466, 0.1235], ["B", "2f", 0.5, 0.6503, 0.25], ["B", "4g", 0.1851, 0.1458, 0.952], ["O", "2f", 0.5, 0.3747, 0.25], ["O", "4g", 0.0318, 0.2363, 0.8925], ["O", "4g", 0.2606, 0.1089, 0.4336], ["O", "4g", 0.2742, 0.2917, 0.0345], ["O", "4g", 0.4101, 0.2125, 0.6669]], "relaxed_in": "PBE", "starting_structure": "a measured one from the Crystallography Open Database", "before_relaxation": {"space_group": "P2/c", "cell": {"a": 6.882, "b": 4.994, "c": 12.575, "beta": 92.95}, "sites": [["K", "2e", 0, 0.2044, 0.25], ["Zn", "4g", 0.2083, 0.3351, 0.5602], ["Zn", "4g", 0.4894, 0.1532, 0.1239], ["B", "2f", 0.5, 0.6592, 0.25], ["B", "4g", 0.1901, 0.1554, 0.9513], ["O", "2f", 0.5, 0.3815, 0.25], ["O", "4g", 0.0417, 0.2567, 0.8897], ["O", "4g", 0.2575, 0.1056, 0.4347], ["O", "4g", 0.2755, 0.2961, 0.035], ["O", "4g", 0.4067, 0.204, 0.668]]}}, "values": {"volume_Å3_per_atom": 13.31, "density_g_per_cm3": 3.5, "formation_energy_eV_per_atom": -1.944, "band_gap_eV": 2.85, "least_direct_gap_eV": 2.88, "magnetic_order": "none"}, "measured": ["Measured at an unlisted temperature: a = 6.882 Å, b = 4.994 Å, c = 12.575 Å and β = 92.95° (Chen et al., Solid State Sciences, 2004; COD 1510922). The relaxed volume is 4.8% larger. In the measured cell, the relaxed fractional coordinates put every atom within 0.13 Å of its measured place."], "notes_on_the_results": {"notes": ["Relaxed KZn₄(BO₃)₃: space group P2/c, 34 atoms in the primitive cell, 13.31 Å³ per atom, 3.50 g/cm³", "Neighbours: K has 8 O (4 at 2.80 to 2.90 and 4 at 3.44 to 3.51 Å) [4 more O at 3.64 to 3.73 Å]. Zn1 and Zn2 have 4 O at 1.92 to 2.03 Å [ZnO₄ tetrahedron, angles 102 to 122°]. B1 and B2 have 3 O at 1.35 to 1.42 Å. O1 and O5 have 1 B at 1.38 to 1.39 Å and 2 Zn at 1.98 to 2.01 Å. O2 has 1 B at 1.35 Å, 1 Zn at 1.92 Å (B–O–Zn 126°) and 2 K at 2.80 and 3.44 Å. O3 has 1 B at 1.42 Å, 2 Zn at 1.96 and 2.03 Å and 1 K at 2.90 Å. O4 has 1 B at 1.40 Å, 2 Zn at 1.95 and 1.97 Å and 1 K at 3.51 Å. The shortest Zn–Zn distance is 3.22 Å, K–B 3.27 Å and K–Zn 3.80 Å.", "Formation energy: −1.944 eV per atom, from bcc K (space group Im-3m), hcp Zn (space group P6_3/mmc), α-rhombohedral B (space group R-3m) and O₂ molecules.", "Magnetism: no moments survive from a start with parallel spins.", "Band gap (PBE): 2.85 eV, indirect, from the zone-boundary point k = (0.5, 0.5, 0) to Γ. The least direct gap is 2.88 eV, at Γ. Here k is in the reciprocal axes of the conventional cell."]}, "run_times": {"this_calculation": ["The learned potential PET-MAD, first guess at the structure, which DFT may not use (34 atoms): 19 s on 4 vCPUs (Intel Xeon).", "PBE single point (34 atoms, 24 k-points, spin-polarised): 18 s on 4 vCPUs (AMD EPYC).", "PBE single point (34 atoms, 96 k-points): 9 s on 16 vCPUs (AMD EPYC).", "PBE relaxation (34 atoms, 24 k-points, 7 steps): 6 s on 16 vCPUs (AMD EPYC).", "PBE single point with band energies, 2 runs (34 atoms, 24 k-points): 13 s (bands at 76 k-points) and 27 s (bands at 26 k-points) on 16 vCPUs.", "Together these used 17 vCPU-minutes."]}}